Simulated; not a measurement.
{"formula": "C13H16N2O3", "space_group": "P-1", "property": "orbital make-up of the electronic states", "method": {"name": "r²SCAN+rVV10, with Löwdin's projections of the states", "program": "our DFT code", "known_error": "In our tests on 61 crystals, our DFT code and VASP agreed within 0.05 eV on a centre and 1 point on a share nine times in ten, but another choice of orbitals often changes a share by 10 to 60% of itself, and typically moves a centre by 0.1 eV, or by 0.3 for an early metal's d and 0.7 for a metal's p."}, "notes": ["Our DFT code projects the states on free atoms' orbitals, made orthogonal by Löwdin's method, and our own script averages over energy, so counts and shares are approximate.", "A shell's centre is the mean energy of the middle 80% of its filled states, over all its element's atoms, and its marks are the means around their 10% and 90% points. Its count includes its share of the bonds, so a formally empty shell has one too.", "Energies are from the valence-band top, and states are counted down to −12 eV. A shell may have gaps between its marks, so its centre is a mean and needn't be a level. Weight in a distant band can pull a mark far out, and the centre too.", "The shares of the highest filled and the lowest empty state are means over any states that are degenerate with them. Those within 0.3 eV can differ, since a flatter band nearby can outweigh that state.", "The rest of the states lies in shells that aren't named, such as most elements' outer s, or in no orbital, as between the atoms.", "The remaining notes are on the crystal's structure and ground state.", "In a crystal of molecules, the gap in r²SCAN+rVV10 was typically 35 to 45% narrower than by G₀W₀ in our tests."], "caution": "Some of these results are doubtful; see the notes after them.", "structure": {"cell": {"a": 7.74, "b": 7.782, "c": 11.167, "alpha": 95.42, "beta": 107.03, "gamma": 113.66}, "sites": [["C", "2i", 0.0302, 0.1979, 0.4137], ["C", "2i", 0.0297, 0.0435, 0.3416], ["C", "2i", 0.1273, 0.6892, 0.2898], ["C", "2i", 0.1578, 0.0968, 0.7678], ["C", "2i", 0.1352, 0.5482, 0.2091], ["C", "2i", 0.178, 0.0186, 0.8893], ["C", "2i", 0.2094, 0.3408, 0.5156], ["C", "2i", 0.2186, 0.8812, 0.2841], ["C", "2i", 0.2346, 0.5972, 0.1219], ["C", "2i", 0.3211, 0.9333, 0.1998], ["C", "2i", 0.3283, 0.7916, 0.119], ["C", "2i", 0.3802, 0.1609, 0.4615], ["C", "2i", 0.3839, 0.311, 0.5378], ["H", "2i", 0.0415, 0.9805, 0.9128], ["H", "2i", 0.0466, 0.6487, 0.3552], ["H", "2i", 0.0624, 0.3984, 0.2133], ["H", "2i", 0.123, 0.6598, 0.5745], ["H", "2i", 0.1593, 0.2374, 0.7862], ["H", "2i", 0.1271, 0.3252, 0.0176], ["H", "2i", 0.2, 0.8895, 0.8743], ["H", "2i", 0.2872, 0.1171, 0.7399], ["H", "2i", 0.3068, 0.1251, 0.9722], ["H", "2i", 0.2789, 0.4974, 0.9641], ["H", "2i", 0.3416, 0.5679, 0.7503], ["H", "2i", 0.3954, 0.0837, 0.1967], ["H", "2i", 0.4052, 0.8303, 0.0516], ["H", "2i", 0.5136, 0.1407, 0.4714], ["H", "2i", 0.5244, 0.412, 0.614], ["H", "2i", 0.4816, 0.4198, 0.1302], ["O", "2i", 0.1448, 0.7889, 0.6147], ["O", "2i", 0.2068, 0.4836, 0.5801], ["O", "2i", 0.4027, 0.6093, 0.8449], ["N", "2i", 0.2076, 0.0291, 0.3655], ["N", "2i", 0.248, 0.4569, 0.043]], "relaxed_in": "r²SCAN+rVV10", "starting_structure": "a measured one from the Crystallography Open Database"}, "values": {"filled_shells": {"C 2p": {"electrons_per_atom": 2.8, "centre_eV": -5.39, "lower_mark_eV": -9.9, "upper_mark_eV": -1.4}, "H 1s": {"electrons_per_atom": 0.6, "centre_eV": -6.31, "lower_mark_eV": -10.4, "upper_mark_eV": -3.6}, "O 2p": {"electrons_per_atom": 4.8, "centre_eV": -4.21, "lower_mark_eV": -8.4, "upper_mark_eV": -1.1}, "N 2p": {"electrons_per_atom": 3.6, "centre_eV": -6.14, "lower_mark_eV": -10.5, "upper_mark_eV": -1.3}}, "shares_within_0.3_eV_of_the_valence_band_top_percent": {"C 2p": 50, "O 2p": 34, "N 2p": 13, "H 1s": 1, "the rest": 2}, "shares_within_0.3_eV_of_the_conduction_band_bottom_percent": {"C 2p": 73, "N 2p": 11, "O 2p": 8, "H 1s": 2, "the rest": 6}, "shares_of_the_highest_filled_state_percent": {"C 2p": 49, "O 2p": 35, "N 2p": 14, "H 1s": 1, "the rest": 2}, "shares_of_the_lowest_empty_state_percent": {"C 2p": 66, "N 2p": 16, "O 2p": 9, "H 1s": 3, "the rest": 6}}, "ground_state": {"method": "r²SCAN+rVV10", "program": "our DFT code", "energy_above_hull_meV_per_atom": 154, "magnetic_order": "none"}, "notes_on_the_results": {"notes": ["What a shell has below the lowest energy that is counted, as in the 2s bands of N, O and F, is left out, so its count can be short. That limit may run through a band here, so the marks and centres of H 1s and N 2p may depend on it.", "The remaining notes are on the crystal's structure and ground state.", "Its volume ends 8% smaller than in the measured structure from which it began. The calculation leaves out thermal and zero-point expansion."]}, "run_times": {"this_property": ["Our DFT code, r²SCAN+rVV10 single point with density of states (68 atoms, 48 k-points, 432-point k-mesh for the density of states): 3.9 min on 16 vCPUs (AMD EPYC)."]}}